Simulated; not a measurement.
{"material": "amorphous AlLuO₃ on Si", "family": "amorphous insulators on silicon, germanium and other cubic channels", "design": {"channel": "Si", "host": "Al", "guest": "Lu", "share": 0.5, "nitrogen": 0}, "what": "one periodic stack of amorphous AlLuO₃ and Si(001), with two interfaces", "formula": "Al24Lu24O88Si88", "method": "A stack is periodic, with two abrupt interfaces on Si(001), and has no native oxide, interlayer, hydrogen or fixed charge. The insulator has just enough extra anions to take the electrons of the faces' cut bonds. The insulator was melted and quenched between the faces by the learned potential PET-MAD, with every mass set to 25 u, under restraints that keep the channel whole, its back bonds free of anions, the anions apart and the film unpolarised. Then r²SCAN relaxed it for up to about eight steps at one k-point, with the channel's inner planes held, and lined up the two sides by the potentials at their atoms. The insulator's edges are medians over 6 cells of the glass alone, which PET-MAD quenched and r²SCAN relaxed. They are from PBE0 with 1/ε∞ of exact exchange, in one snapshot of PET-MAD's zero-point and 300 K vibrations. The channel's edges are HSE06's at r²SCAN's lattice, with the valence edge raised as spin–orbit coupling raises r²SCAN's. The code is our DFT code, but for the channel's lattice and spin–orbit shift and the glass's ε∞, which are VASP's.", "check_against_measurements": {"summary": "This method failed its check, against internal photoemission from one group on 12 channels and photoemission from seven groups on silicon. Between channels, a change in the insulator's conduction edge over the channel's valence edge was 0.68 eV off (root mean square), where 0.5 was allowed and predicting no change gives 0.70. A change of insulator was 0.69 eV off for electrons, against 0.64, and 0.87 for holes, against 0.92. Without silica, both were about twice as far off as predicting no change. Against internal photoemission, the conduction edges of insulators other than silica lay 0.5 eV too low on silicon, on average, and 0.5 eV too high on germanium. Barriers for holes were 0.7 eV too high on average, and Al₂O₃'s and HfO₂'s on silicon 0.9 to 2.3 eV too high. Nine of the alloy channels weren't compared, SiGe among them. The channel's gap, which the barrier for electrons subtracts, is unchecked, as are the density, the permittivity and the bonds.", "properties": {}}, "caveats": ["The potential feels no long-range field, and it sets where the ions near the interface end up, and so the interface's dipole. Melting eight pairs again in r²SCAN moved their mean barriers by up to 0.7 eV, and the standard errors leave that out.", "A stack has a gap if r²SCAN gives it over 0.3 eV at its one k-point. The others are averaged in, and the mean is unsound if they are the majority.", "By our own rule, a cell is partly crystallised if its cations' strongest Bragg peak is over half a perfect crystal's. Glassy ones have 0.15 to 0.4 of it, and some lie between.", "The hybrid's gaps of these glasses can miss those of real films by about 2 eV either way. Silica's is 9.9 eV against a measured 8.9 (Afanas'ev and Stesmans, 2000)."], "against_photoemission": "This very pair wasn't compared. In the check's Al₂O₃ on Si, the insulator's conduction edge over the channel's valence edge is 1.37 eV below the median of 4 series of measurements (whose values span 0.6 eV), and the barrier for holes is 1.87 eV above the median of 6 series of measurements (whose values span 1.0 eV). In the check's Al₂Hf₂O₇ on Si, the insulator's conduction edge over the channel's valence edge is 0.76 eV below one group's measured value, and the barrier for holes is 1.77 eV above one group's measured value. In the check's AlLaO₃ on Si, the insulator's conduction edge over the channel's valence edge is within 0.1 eV of one group's measured value, and the barrier for holes is 0.36 eV above what follows from that group's gap of the insulator. In the check's LaLuO₃ on Si, the insulator's conduction edge over the channel's valence edge is 0.12 eV below one group's measured value, and the barrier for holes is 0.21 eV above what follows from that group's gap of the insulator. In the check's Lu₂O₃ on Si, the insulator's conduction edge over the channel's valence edge is 0.32 eV below one group's measured value, and the barrier for holes is 0.57 eV above what follows from that group's gap of the insulator. This design may miss by another amount.", "this_stack": {"electron_barrier_ev": 1.971, "hole_barrier_ev": 3.309, "r2scan_gap_at_one_k_point_ev": 1.16}, "mean_of_all_stacks": {"electron_barrier_ev": 1.73, "hole_barrier_ev": 3.55, "percent_with_a_gap": 90.0}, "partly_crystallised": false, "strongest_bragg_peak_of_the_cations": 0.177, "mean_atom_of_the_channel_faces": {"bonds_to_insulator_anions": 2.0, "bonds_to_insulator_cations": 0.0, "bonds_along_the_face": 0.0, "share_with_under_four_bonds": 0.0}, "largest_force_left_ev_angstrom": 0.118, "quench_ps": 14.1, "structure_from_learned_potential": {"lattice_angstrom": [[10.88, 0.0, 0.0], [0.0, 10.88, 0.0], [0.0, 0.0, 30.95]], "sites_fractional": [["Si", 0.0171, 0.0276, 0.4379], ["Si", 0.2354, 0.2219, 0.4311], ["Si", 0.9825, 0.4721, 0.4431], ["Si", 0.2835, 0.7747, 0.4467], ["Si", 0.4838, 0.9908, 0.4393], ["Si", 0.7716, 0.2692, 0.434], ["Si", 0.5255, 0.5194, 0.4375], ["Si", 0.7202, 0.7394, 0.4466], ["Si", 0.1273, 0.3792, 0.3958], ["Si", 0.3786, 0.1185, 0.3901], ["Si", 0.1277, 0.8711, 0.4013], ["Si", 0.3779, 0.6307, 0.3977], ["Si", 0.6284, 0.3788, 0.3931], ["Si", 0.8781, 0.1265, 0.3916], ["Si", 0.6257, 0.8773, 0.3971], ["Si", 0.8759, 0.6306, 0.4036], ["Si", 0.0043, 0.2546, 0.3502], ["Si", 0.2459, 0.9925, 0.3513], ["Si", 0.9999, 0.7499, 0.3557], ["Si", 0.2532, 0.5045, 0.3529], ["Si", 0.5019, 0.2525, 0.3505], ["Si", 0.7495, 0.9989, 0.3515], ["Si", 0.5015, 0.7524, 0.352], ["Si", 0.7567, 0.508, 0.3527], ["Si", 0.125, 0.125, 0.3076], ["Si", 0.375, 0.375, 0.3076], ["Si", 0.125, 0.625, 0.3076], ["Si", 0.375, 0.875, 0.3076], ["Si", 0.625, 0.125, 0.3076], ["Si", 0.875, 0.375, 0.3076], ["Si", 0.625, 0.625, 0.3076], ["Si", 0.875, 0.875, 0.3076], ["Si", 0.0, 0.0, 0.2636], ["Si", 0.25, 0.25, 0.2636], ["Si", 0.0, 0.5, 0.2636], ["Si", 0.25, 0.75, 0.2636], ["Si", 0.5, 0.0, 0.2636], ["Si", 0.75, 0.25, 0.2636], ["Si", 0.5, 0.5, 0.2636], ["Si", 0.75, 0.75, 0.2636], ["Si", 0.125, 0.375, 0.2197], ["Si", 0.375, 0.125, 0.2197], ["Si", 0.125, 0.875, 0.2197], ["Si", 0.375, 0.625, 0.2197], ["Si", 0.625, 0.375, 0.2197], ["Si", 0.875, 0.125, 0.2197], ["Si", 0.625, 0.875, 0.2197], ["Si", 0.875, 0.625, 0.2197], ["Si", 0.0, 0.25, 0.1758], ["Si", 0.25, 0.0, 0.1758], ["Si", 0.0, 0.75, 0.1758], ["Si", 0.25, 0.5, 0.1758], ["Si", 0.5, 0.25, 0.1758], ["Si", 0.75, 0.0, 0.1758], ["Si", 0.5, 0.75, 0.1758], ["Si", 0.75, 0.5, 0.1758], ["Si", 0.125, 0.125, 0.1318], ["Si", 0.375, 0.375, 0.1318], ["Si", 0.125, 0.625, 0.1318], ["Si", 0.375, 0.875, 0.1318], ["Si", 0.625, 0.125, 0.1318], ["Si", 0.875, 0.375, 0.1318], ["Si", 0.625, 0.625, 0.1318], ["Si", 0.875, 0.875, 0.1318], ["Si", 0.0031, 0.9983, 0.0883], ["Si", 0.2475, 0.2497, 0.0856], ["Si", 0.9987, 0.5045, 0.0874], ["Si", 0.2483, 0.7467, 0.0888], ["Si", 0.4963, 0.0065, 0.0856], ["Si", 0.7534, 0.245, 0.089], ["Si", 0.499, 0.5036, 0.0892], ["Si", 0.7417, 0.7551, 0.0856], ["Si", 0.1288, 0.387, 0.0428], ["Si", 0.3687, 0.1255, 0.0381], ["Si", 0.1187, 0.8629, 0.0449], ["Si", 0.3767, 0.6297, 0.0447], ["Si", 0.6182, 0.3665, 0.0496], ["Si", 0.8899, 0.1322, 0.0444], ["Si", 0.6202, 0.8879, 0.0391], ["Si", 0.8659, 0.6231, 0.0433], ["Si", 0.9858, 0.2871, 0.9992], ["Si", 0.2455, 0.9775, 0.9994], ["Si", 0.9725, 0.7583, 0.9988], ["Si", 0.2825, 0.4826, 0.9996], ["Si", 0.4889, 0.2717, 0.9978], ["Si", 0.7857, 0.9925, 0.0011], ["Si", 0.4628, 0.7813, 0.9991], ["Si", 0.7532, 0.4727, 0.0063], ["O", 0.8475, 0.2176, 0.8848], ["Al", 0.1017, 0.4217, 0.5355], ["O", 0.9448, 0.9993, 0.4831], ["Al", 0.4899, 0.122, 0.7957], ["O", 0.9704, 0.9075, 0.898], ["O", 0.2823, 0.4358, 0.6324], ["O", 0.1064, 0.6495, 0.6356], ["Al", 0.0073, 0.257, 0.779], ["Lu", 0.7419, 0.2031, 0.6007], ["Al", 0.5354, 0.3421, 0.7434], ["O", 0.3452, 0.1579, 0.6392], ["Lu", 0.6129, 0.6205, 0.9123], ["O", 0.7915, 0.7752, 0.7084], ["Al", 0.3673, 0.0203, 0.668], ["O", 0.7745, 0.4091, 0.6028], ["Lu", 0.8448, 0.4727, 0.8358], ["Al", 0.2511, 0.1741, 0.5229], ["Lu", 0.9869, 0.0942, 0.9169], ["Lu", 0.7492, 0.1564, 0.8279], ["O", 0.6663, 0.3943, 0.7115], ["O", 0.9988, 0.3616, 0.8216], ["Al", 0.2897, 0.5453, 0.9009], ["O", 0.3482, 0.8731, 0.9822], ["O", 0.346, 0.7429, 0.7884], ["Al", 0.4311, 0.4229, 0.6551], ["Al", 0.5495, 0.9414, 0.6261], ["Lu", 0.517, 0.26, 0.5004], ["O", 0.8195, 0.5698, 0.7744], ["O", 0.5513, 0.2048, 0.8393], ["O", 0.2384, 0.5351, 0.9539], ["Lu", 0.2226, 0.8483, 0.7493], ["O", 0.6203, 0.6275, 0.4559], ["O", 0.1319, 0.9578, 0.7986], ["O", 0.1252, 0.261, 0.5414], ["Al", 0.8284, 0.7175, 0.7989], ["O", 0.6702, 0.4339, 0.8735], ["O", 0.5668, 0.2412, 0.9549], ["O", 0.2185, 0.0198, 0.5302], ["O", 0.6751, 0.2176, 0.7633], ["O", 0.5026, 0.4457, 0.7882], ["O", 0.4839, 0.7797, 0.541], ["Lu", 0.406, 0.597, 0.53], ["Lu", 0.1778, 0.2637, 0.6152], ["Al", 0.9803, 0.9821, 0.7808], ["O", 0.7946, 0.1768, 0.6697], ["O", 0.4377, 0.2067, 0.7489], ["Lu", 0.7495, 0.0216, 0.4991], ["Al", 0.9004, 0.5096, 0.6132], ["O", 0.8732, 0.3703, 0.448], ["Al", 0.9993, 0.7615, 0.6116], ["O", 0.2212, 0.6823, 0.8839], ["O", 0.5723, 0.8082, 0.874], ["O", 0.855, 0.3646, 0.9881], ["O", 0.7417, 0.9763, 0.8504], ["O", 0.4407, 0.5746, 0.8801], ["Al", 0.4669, 0.1964, 0.6005], ["O", 0.6732, 0.7666, 0.7932], ["O", 0.5554, 0.6804, 0.7135], ["O", 0.0726, 0.7548, 0.7197], ["O", 0.0338, 0.4894, 0.4912], ["O", 0.9083, 0.8435, 0.7831], ["Lu", 0.7482, 0.5755, 0.7102], ["Lu", 0.1457, 0.8386, 0.9162], ["Al", 0.2121, 0.0391, 0.8402], ["O", 0.241, 0.4935, 0.547], ["Lu", 0.6666, 0.7257, 0.5578], ["O", 0.045, 0.4545, 0.5894], ["O", 0.0192, 0.7046, 0.9512], ["O", 0.6066, 0.2929, 0.5585], ["O", 0.2806, 0.0165, 0.716], ["O", 0.9228, 0.125, 0.796], ["O", 0.0728, 0.0981, 0.6098], ["O", 0.6832, 0.4925, 0.9606], ["O", 0.8736, 0.6635, 0.5953], ["O", 0.7788, 0.0501, 0.9519], ["Al", 0.2831, 0.1484, 0.7527], ["O", 0.3812, 0.9108, 0.6228], ["O", 0.3131, 0.2429, 0.4759], ["Lu", 0.6262, 0.8546, 0.7307], ["O", 0.5919, 0.5515, 0.5536], ["O", 0.8753, 0.6646, 0.8514], ["O", 0.1201, 0.144, 0.8697], ["O", 0.329, 0.0956, 0.8061], ["O", 0.9845, 0.9888, 0.7238], ["Al", 0.2047, 0.5515, 0.6008], ["O", 0.5117, 0.7128, 0.9576], ["Lu", 0.7779, 0.8888, 0.9098], ["O", 0.2744, 0.9234, 0.8729], ["Lu", 0.4777, 0.3873, 0.851], ["O", 0.3845, 0.3768, 0.9875], ["O", 0.7396, 0.8102, 0.4935], ["O", 0.9467, 0.4807, 0.8991], ["Lu", 0.2941, 0.8499, 0.5566], ["O", 0.3014, 0.694, 0.6989], ["O", 0.7836, 0.7036, 0.9274], ["Al", 0.147, 0.6363, 0.6912], ["O", 0.9018, 0.5025, 0.6715], ["O", 0.6153, 0.8001, 0.6196], ["O", 0.9138, 0.3179, 0.736], ["O", 0.0858, 0.8343, 0.5707], ["O", 0.1238, 0.1313, 0.4488], ["O", 0.2723, 0.4032, 0.8743], ["Lu", 0.0284, 0.0114, 0.552], ["O", 0.8772, 0.8741, 0.9887], ["Al", 0.6287, 0.8832, 0.828], ["Lu", 0.9754, 0.0954, 0.6674], ["Lu", 0.4451, 0.7092, 0.646], ["O", 0.5807, 0.0788, 0.6012], ["O", 0.3793, 0.8904, 0.4521], ["O", 0.7137, 0.2113, 0.4778], ["Lu", 0.0897, 0.3412, 0.8824], ["O", 0.532, 0.3164, 0.6307], ["O", 0.1262, 0.4979, 0.7162], ["O", 0.2676, 0.7245, 0.4955], ["O", 0.3197, 0.6699, 0.5931], ["O", 0.0401, 0.2579, 0.9514], ["Al", 0.0109, 0.403, 0.6983], ["O", 0.5307, 0.5391, 0.6342], ["O", 0.1542, 0.0037, 0.9583], ["Lu", 0.4129, 0.5915, 0.7481], ["O", 0.4234, 0.4256, 0.7105], ["O", 0.1468, 0.2209, 0.7573], ["O", 0.4709, 0.4515, 0.4803], ["Al", 0.9195, 0.6372, 0.9082], ["O", 0.5218, 0.9662, 0.6829], ["O", 0.8239, 0.0675, 0.559], ["O", 0.0572, 0.2777, 0.6667], ["O", 0.556, 0.9757, 0.7887], ["O", 0.9573, 0.8772, 0.6492], ["Al", 0.9397, 0.8391, 0.7051], ["Lu", 0.7287, 0.3158, 0.9277], ["Al", 0.6135, 0.4365, 0.5936], ["O", 0.3787, 0.2152, 0.5541], ["Lu", 0.3798, 0.7662, 0.855], ["Al", 0.7647, 0.2656, 0.7178], ["O", 0.5406, 0.0539, 0.4827]]}, "structure_after_r2scan": {"lattice_angstrom": [[10.88, 0.0, 0.0], [0.0, 10.88, 0.0], [0.0, 0.0, 30.95]], "sites_fractional": [["Si", 0.0161, 0.0274, 0.437], ["Si", 0.234, 0.2209, 0.4304], ["Si", 0.9816, 0.4704, 0.4426], ["Si", 0.2829, 0.7736, 0.4459], ["Si", 0.4828, 0.9891, 0.4386], ["Si", 0.7712, 0.2688, 0.434], ["Si", 0.5261, 0.5181, 0.437], ["Si", 0.7195, 0.7383, 0.446], ["Si", 0.1267, 0.379, 0.3957], ["Si", 0.378, 0.1183, 0.3899], ["Si", 0.1268, 0.87, 0.4014], ["Si", 0.3777, 0.6295, 0.3978], ["Si", 0.6285, 0.3776, 0.3928], ["Si", 0.8774, 0.1268, 0.3914], ["Si", 0.6255, 0.8765, 0.3969], ["Si", 0.8759, 0.6298, 0.4038], ["Si", 0.0042, 0.2543, 0.35], ["Si", 0.2451, 0.9916, 0.3511], ["Si", 0.9995, 0.7493, 0.3552], ["Si", 0.253, 0.504, 0.3525], ["Si", 0.5014, 0.2519, 0.3502], ["Si", 0.7492, 0.9986, 0.3512], ["Si", 0.5008, 0.7513, 0.3518], ["Si", 0.7568, 0.5075, 0.3526], ["Si", 0.125, 0.125, 0.3076], ["Si", 0.375, 0.375, 0.3076], ["Si", 0.125, 0.625, 0.3076], ["Si", 0.375, 0.875, 0.3076], ["Si", 0.625, 0.125, 0.3076], ["Si", 0.875, 0.375, 0.3076], ["Si", 0.625, 0.625, 0.3076], ["Si", 0.875, 0.875, 0.3076], ["Si", 0.0, 0.0, 0.2636], ["Si", 0.25, 0.25, 0.2636], ["Si", 0.0, 0.5, 0.2636], ["Si", 0.25, 0.75, 0.2636], ["Si", 0.5, 0.0, 0.2636], ["Si", 0.75, 0.25, 0.2636], ["Si", 0.5, 0.5, 0.2636], ["Si", 0.75, 0.75, 0.2636], ["Si", 0.125, 0.375, 0.2197], ["Si", 0.375, 0.125, 0.2197], ["Si", 0.125, 0.875, 0.2197], ["Si", 0.375, 0.625, 0.2197], ["Si", 0.625, 0.375, 0.2197], ["Si", 0.875, 0.125, 0.2197], ["Si", 0.625, 0.875, 0.2197], ["Si", 0.875, 0.625, 0.2197], ["Si", 0.0, 0.25, 0.1758], ["Si", 0.25, 0.0, 0.1758], ["Si", 0.0, 0.75, 0.1758], ["Si", 0.25, 0.5, 0.1758], ["Si", 0.5, 0.25, 0.1758], ["Si", 0.75, 0.0, 0.1758], ["Si", 0.5, 0.75, 0.1758], ["Si", 0.75, 0.5, 0.1758], ["Si", 0.125, 0.125, 0.1318], ["Si", 0.375, 0.375, 0.1318], ["Si", 0.125, 0.625, 0.1318], ["Si", 0.375, 0.875, 0.1318], ["Si", 0.625, 0.125, 0.1318], ["Si", 0.875, 0.375, 0.1318], ["Si", 0.625, 0.625, 0.1318], ["Si", 0.875, 0.875, 0.1318], ["Si", 0.0031, 0.9971, 0.0882], ["Si", 0.2493, 0.2486, 0.0857], ["Si", 0.9997, 0.5033, 0.0879], ["Si", 0.2483, 0.7461, 0.0886], ["Si", 0.4965, 0.0059, 0.0858], ["Si", 0.7539, 0.2448, 0.0889], ["Si", 0.4993, 0.5029, 0.0891], ["Si", 0.7417, 0.7549, 0.086], ["Si", 0.1289, 0.3848, 0.0433], ["Si", 0.3707, 0.1249, 0.0377], ["Si", 0.1172, 0.8612, 0.0444], ["Si", 0.3763, 0.6281, 0.0444], ["Si", 0.6192, 0.3664, 0.0492], ["Si", 0.8895, 0.1299, 0.044], ["Si", 0.6194, 0.8863, 0.0393], ["Si", 0.8662, 0.6215, 0.044], ["Si", 0.9857, 0.2856, 0.9998], ["Si", 0.2458, 0.9763, 0.0001], ["Si", 0.9697, 0.755, 0.9985], ["Si", 0.2816, 0.4798, 0.9999], ["Si", 0.4917, 0.2724, 0.9972], ["Si", 0.7844, 0.9903, 0.0009], ["Si", 0.4623, 0.7795, 0.9991], ["Si", 0.7545, 0.4728, 0.0062], ["O", 0.8527, 0.2133, 0.8849], ["Al", 0.1022, 0.4169, 0.5344], ["O", 0.9426, 0.9987, 0.482], ["Al", 0.4912, 0.1141, 0.7962], ["O", 0.9746, 0.904, 0.899], ["O", 0.2837, 0.4297, 0.6317], ["O", 0.1069, 0.6429, 0.6349], ["Al", 0.0078, 0.2518, 0.7778], ["Lu", 0.7407, 0.1985, 0.6006], ["Al", 0.5365, 0.3351, 0.7436], ["O", 0.347, 0.1538, 0.6387], ["Lu", 0.6095, 0.6184, 0.9114], ["O", 0.7909, 0.7689, 0.7066], ["Al", 0.3697, 0.0175, 0.6681], ["O", 0.774, 0.4035, 0.6012], ["Lu", 0.8422, 0.4709, 0.8333], ["Al", 0.2494, 0.1681, 0.5215], ["Lu", 0.9915, 0.0895, 0.9192], ["Lu", 0.7526, 0.1503, 0.8288], ["O", 0.6672, 0.387, 0.7117], ["O", 0.9933, 0.3558, 0.8204], ["Al", 0.2842, 0.5375, 0.9007], ["O", 0.3456, 0.8699, 0.9819], ["O", 0.3457, 0.7364, 0.7877], ["Al", 0.4314, 0.415, 0.6553], ["Al", 0.5494, 0.936, 0.6257], ["Lu", 0.5146, 0.2569, 0.4994], ["O", 0.8208, 0.5663, 0.7717], ["O", 0.5535, 0.1972, 0.8396], ["O", 0.2349, 0.5302, 0.9541], ["Lu", 0.2231, 0.8414, 0.7483], ["O", 0.6203, 0.6261, 0.456], ["O", 0.1341, 0.9495, 0.7993], ["O", 0.1243, 0.2557, 0.5405], ["Al", 0.8352, 0.7141, 0.7957], ["O", 0.6691, 0.4309, 0.8723], ["O", 0.5685, 0.2467, 0.9534], ["O", 0.2167, 0.0136, 0.5286], ["O", 0.6799, 0.2114, 0.7641], ["O", 0.5021, 0.4378, 0.7886], ["O", 0.4833, 0.7759, 0.5411], ["Lu", 0.4043, 0.5934, 0.5286], ["Lu", 0.1793, 0.256, 0.6136], ["Al", 0.9865, 0.9792, 0.7794], ["O", 0.7943, 0.1693, 0.6693], ["O", 0.4404, 0.1996, 0.7494], ["Lu", 0.7484, 0.0204, 0.4987], ["Al", 0.8999, 0.5038, 0.6116], ["O", 0.8723, 0.3693, 0.4491], ["Al", 0.9985, 0.7558, 0.6124], ["O", 0.2157, 0.6751, 0.8842], ["O", 0.566, 0.7974, 0.871], ["O", 0.8561, 0.3643, 0.9881], ["O", 0.7421, 0.9685, 0.8492], ["O", 0.4357, 0.5665, 0.8808], ["Al", 0.4683, 0.1922, 0.599], ["O", 0.6808, 0.763, 0.7922], ["O", 0.5547, 0.6742, 0.7131], ["O", 0.0749, 0.7449, 0.7192], ["O", 0.0362, 0.4882, 0.4904], ["O", 0.9116, 0.84, 0.7756], ["Lu", 0.7467, 0.5698, 0.7077], ["Lu", 0.1491, 0.833, 0.9188], ["Al", 0.2126, 0.0323, 0.8409], ["O", 0.2426, 0.4865, 0.5463], ["Lu", 0.6656, 0.7211, 0.5574], ["O", 0.0449, 0.4503, 0.5882], ["O", 0.0149, 0.6993, 0.9508], ["O", 0.6012, 0.2869, 0.5585], ["O", 0.285, 0.0111, 0.7165], ["O", 0.9241, 0.1189, 0.7949], ["O", 0.0771, 0.0888, 0.6086], ["O", 0.6862, 0.4947, 0.9602], ["O", 0.8724, 0.6588, 0.5952], ["O", 0.7793, 0.0488, 0.9516], ["Al", 0.2854, 0.1426, 0.7533], ["O", 0.3813, 0.9059, 0.6231], ["O", 0.3124, 0.2408, 0.4753], ["Lu", 0.627, 0.8479, 0.7297], ["O", 0.5897, 0.5471, 0.5537], ["O", 0.89, 0.6615, 0.8472], ["O", 0.1198, 0.1378, 0.8701], ["O", 0.3302, 0.0897, 0.807], ["O", 0.0005, 0.9856, 0.7228], ["Al", 0.2049, 0.5447, 0.6], ["O", 0.5148, 0.7165, 0.9569], ["Lu", 0.7824, 0.8875, 0.9095], ["O", 0.2732, 0.9167, 0.8738], ["Lu", 0.4773, 0.3793, 0.8515], ["O", 0.3855, 0.3763, 0.9873], ["O", 0.739, 0.8087, 0.4931], ["O", 0.9397, 0.4763, 0.8977], ["Lu", 0.2924, 0.845, 0.5564], ["O", 0.3024, 0.685, 0.698], ["O", 0.7832, 0.7004, 0.9216], ["Al", 0.148, 0.6276, 0.6903], ["O", 0.9008, 0.4942, 0.6698], ["O", 0.6149, 0.7945, 0.6194], ["O", 0.9155, 0.3108, 0.7346], ["O", 0.0836, 0.8289, 0.5711], ["O", 0.1225, 0.1308, 0.4487], ["O", 0.2655, 0.3967, 0.8739], ["Lu", 0.0274, 0.0051, 0.551], ["O", 0.8721, 0.8683, 0.9874], ["Al", 0.6283, 0.8749, 0.827], ["Lu", 0.9757, 0.084, 0.6653], ["Lu", 0.4452, 0.7023, 0.6451], ["O", 0.5806, 0.0725, 0.6001], ["O", 0.3777, 0.8897, 0.4518], ["O", 0.7121, 0.2096, 0.4775], ["Lu", 0.0817, 0.3348, 0.8818], ["O", 0.5332, 0.3096, 0.6309], ["O", 0.1259, 0.4884, 0.7144], ["O", 0.2678, 0.7222, 0.4949], ["O", 0.3188, 0.6641, 0.5923], ["O", 0.0406, 0.2578, 0.9518], ["Al", 0.0105, 0.3945, 0.6962], ["O", 0.5317, 0.5321, 0.6348], ["O", 0.1547, 0.004, 0.9588], ["Lu", 0.413, 0.5842, 0.7478], ["O", 0.4239, 0.4176, 0.7106], ["O", 0.1504, 0.2169, 0.7587], ["O", 0.4713, 0.449, 0.4797], ["Al", 0.9211, 0.6348, 0.9052], ["O", 0.5241, 0.9635, 0.6824], ["O", 0.8242, 0.0638, 0.5588], ["O", 0.056, 0.2689, 0.6647], ["O", 0.5544, 0.9672, 0.7879], ["O", 0.958, 0.8696, 0.6509], ["Al", 0.9412, 0.8331, 0.7082], ["Lu", 0.7341, 0.3179, 0.927], ["Al", 0.6122, 0.4313, 0.5934], ["O", 0.3768, 0.207, 0.5533], ["Lu", 0.3748, 0.7581, 0.8543], ["Al", 0.7659, 0.2584, 0.7176], ["O", 0.5399, 0.0519, 0.4821]]}, "definitions": "The barrier for holes is the channel's valence edge less the insulator's, and that for electrons is the insulator's conduction edge less the channel's. By our own rule, the glass's valence edge passes over one filled level for every 20 anions, which in oxides usually puts it 0.2 to 0.7 eV under the highest, and with nitrogen can put it further. Its conduction edge passes over up to as many empty levels that are spread over fewer than ten atoms.", "run_times": ["r²SCAN and HSE06 on the channel's crystal in our DFT code (8 atoms): 26 s on 16 vCPUs (Intel Xeon).", "melt, quench and vibrations of the glass with PET-MAD, 6 runs (110 atoms): 2,992 to 3,443 s each on 4 vCPUs (AMD EPYC).", "r²SCAN relaxation of the glass in our DFT code, 6 runs (110 atoms): 153 to 963 s each on 16 vCPUs (AMD EPYC, Intel Xeon).", "levels of the glass in our DFT code, once with HSE06 and twice with dielectric-dependent PBE0, 6 runs (110 atoms): 305 to 1,086 s each on 16 vCPUs (AMD EPYC, Intel Xeon).", "melt and quench of the insulator on the channel with PET-MAD, 10 runs (224 atoms): 840 to 2,180 s each on 16 vCPUs (AMD EPYC, Intel Xeon).", "r²SCAN relaxation of the stack in our DFT code, 10 runs (224 atoms): 108 to 184 s each on 16 vCPUs (AMD EPYC, Intel Xeon)."]}